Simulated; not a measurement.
{"formula": "Cs2KCeBr6", "space_group": "Fm-3m", "property": "refractive index and optical absorption", "method": {"name": "r²SCAN+U by independent particles, moved to HSE06's gap, without excitons, local fields, phonons or spin–orbit coupling", "program": "dft", "known_error": "We have no test on magnets, and in our tests on 54 other crystals with direct gaps over 1.2 eV, it missed the refractive index measured below the gap by 3% on average."}, "notes": ["Spin–orbit coupling, which is left out, splits a partly filled f shell, and may change the gap and this spectrum markedly.", "The onsets share the error of HSE06's gap. We have no test on such magnets, and in our tests on 44 magnetic insulators of 3d metals HSE06 missed the measured gap by 0.7 eV on average.", "The remaining notes are on the crystal's structure and ground state.", "In our tests on UO₂, CeO₂ and CeF₃, the gap in r²SCAN+U was about 1 to 3 eV too narrow (against the measured gaps in Chen and Kaltsoyannis, J. Phys. Chem. C 126, 11426, 2022; Lukens et al., Chemical Science, 2023; and Itoh et al., Journal of Luminescence, 2009).", "r²SCAN+U can choose the wrong magnetic order, or give one to a crystal that really has none."], "caution": "Some of these results are doubtful; see the notes after them.", "structure": {"cell": {"a": 12.003}, "sites": [["Cs", "8c", 0.25, 0.25, 0.25], ["K", "4a", 0, 0, 0], ["Ce", "4b", 0.5, 0.5, 0.5], ["Br", "24e", 0.2591, 0, 0]], "relaxed_in": "r²SCAN+U (U = 1 eV on Ce)", "starting_structure": "a calculated one from the Materials Project"}, "values": {"refractive_index_at_long_wavelengths": 1.58, "electronic_permittivity": 2.5, "refractive_index_at_589_nm": 1.6, "abbe_number": 51, "onset_of_direct_absorption_at_1_per_μm_eV": 6.0, "onset_above_band_gap_eV": 1.28, "onset_of_direct_absorption_at_10_per_μm_eV": 7.27, "direct_absorption_at_589_nm_per_μm": 0, "efficiency_of_an_ideal_solar_cell_0.5_μm_thick_by_direct_absorption_percent": 0.0}, "ground_state": {"method": "r²SCAN+U", "program": "dft", "energy_above_hull_meV_per_atom": 27, "magnetic_order": "ferromagnetic", "kind_of_order_is_decided_in_this_method": false}, "notes_on_the_results": {"notes": ["Every transition is moved up by 2.59 eV, which makes the least direct gap 4.73 eV, as in HSE06. That is also its band gap, to within 0.02 eV.", "The transition across r²SCAN+U's least direct gap, at L, is forbidden or nearly so: its Kane energy 2|p|²/m is under 0.01 eV. No transition at that point up to 3.0 eV higher has a mean Kane energy of 1 eV.", "Direct absorption that is under 1 per μm, but can still matter in a thick piece, begins at the least direct gap of 4.73 eV.", "Up to 12 eV, the mean ε₂, smoothed by 0.1 eV, has 6 peaks, of which the lowest in energy and the most prominent are 0.21 at 6.5 eV, 3.7 at 8.3 eV, 3.4 at 9.9 eV and 4.4 at 11.0 eV.", "The shift exceeds the gap that it corrects, so the strength of the absorption near the edge is uncertain. Where that absorption is strong, the index is uncertain too, even at long wavelengths. In a magnet one shift for all transitions is crude, and those within an ion's own shell, which colour many such crystals, are missing. r²SCAN+U misplaces the f levels of Ce, so the transitions from or to them are unreliable.", "The remaining notes are on the crystal's structure and ground state.", "The magnetic order is undecided, since the lowest states are too close to rank with confidence. The spins lie 8.5 Å or more apart and hardly couple, so they would be paramagnetic at all but the lowest temperatures."]}, "run_times": {"this_property": ["HSE06 single point with band energies (10 atoms, 16 k-points, bands at 2 k-points, spin-polarised): 1.8 min on 16 vCPUs (Intel Xeon).", "r²SCAN+U single point with independent-particle optics, 2 runs (10 atoms, 128 k-points, spin-polarised): 87 s (1 k-point for the optics, 35 empty bands) and 18 min (84 empty bands, k·p interpolation between the k-points) on 4 vCPUs (Intel Xeon).", "Together these used 1.8 vCPU-hours."]}}